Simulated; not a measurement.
{"formula": "Sc2Te", "space_group": "Pnma", "property": "lattice thermal conductivity", "of": {"temperature_K": 300}, "method": {"name": "the phonons' Boltzmann equation with three-phonon, four-phonon and isotope scattering but none by electrons, and wave-like tunnelling between branches, on forces from r²SCAN", "program": "The DFT code, phono3py 4.13 and FourPhonon 1.3, with our own scripts for the force constants", "known_error": "In our test on six metals, against the lattice's part in published calculations that have the electrons' scattering, three came within 15% and three were about 2 to 4 times too high, and four carbides and nitrides that we checked for their high values were 4 to 9 times too high."}, "notes": ["The conductivity is a mean over directions, for the perfect lattice as it is at 0 K, whether or not that survives to this temperature.", "The force constants were fitted to the forces in 40 randomly displaced supercells, without the long-range forces of Born charges, which need a gap.", "In r²SCAN the crystal has no gap, or one of under 0.1 eV. Heat that electrons carry, which is most of a good metal's, is left out, and so is their scattering of phonons. In our test, InAs, InSb and black phosphorus, whose calculated gaps are under 0.1 eV, came within 13% of their measured conductivities. Cu, TiC and θ-TaN came within 15% of the lattice's part in published calculations that have that scattering, but W was 4 times as high. Al was about 2 to 3.5 times as high as published even without it. TiN, HfN, TaC and NbC, which were checked for their high values, were 4 to 9 times as high as published lattice parts.", "The strongest bonds set the cubic forces' share, which says little of a loosely held atom.", "The carriers' medians are weighted by the heat that each mode carries, and that of the free path needn't be the product of the other two. These medians follow whichever modes still carry the heat, so more scattering can raise them.", "Branches are counted from the lowest at each wavevector.", "The phonons' mesh has 165 wavevectors, and a listed mode's share of the heat is that of all its equivalent wavevectors together. The modes nearest Γ also stand for the longer waves that the mesh misses, so their shares, and those of the lowest frequencies, depend on the mesh.", "Tunnelling between branches is in the conductivity, and is left out of the shares of the heat and of the medians.", "The grains' walls are taken to scatter every phonon. The values by axis within one grain have the bulk crystal's tunnelling.", "An element's sites are numbered in the order in which the structure lists them.", "The heat capacity and the diffusivity too are the vibrations' alone.", "The supercells' electrons are smeared by 0.2 eV, which weakens any anomaly that comes from the Fermi surface.", "Wavevectors q are in the reciprocal axes of the conventional cell.", "The values leave out spin–orbit coupling."], "structure": {"cell": {"a": 20.206, "b": 3.945, "c": 10.707}, "sites": [["Sc", "4c", 0.0091, 0.25, 0.1058], ["Sc", "4c", 0.1072, 0.25, 0.8401], ["Sc", "4c", 0.1642, 0.25, 0.5334], ["Sc", "4c", 0.2716, 0.25, 0.2535], ["Sc", "4c", 0.3633, 0.25, 0.5685], ["Sc", "4c", 0.4683, 0.25, 0.8795], ["Te", "4c", 0.1254, 0.25, 0.2764], ["Te", "4c", 0.2351, 0.25, 0.9685], ["Te", "4c", 0.4248, 0.25, 0.1435]], "relaxed_in": "r²SCAN", "starting_structure": "a calculated one from the Materials Project"}, "values": {"conductivity_W_per_m_K": 2.1, "conductivity_by_axis_W_per_m_K": {"a": 1.5, "b": 2.8, "c": 2.2}, "isotopically_pure_conductivity_W_per_m_K": 2.2, "conductivity_in_100_nm_grains_W_per_m_K": 1.5, "conductivity_by_axis_within_one_100_nm_grain_W_per_m_K": {"a": 1.1, "b": 2.0, "c": 1.5}, "frequency_below_which_heat_is_carried_in_100_nm_grains_cm-1": {"50%": 54, "90%": 116}, "percent_of_heat_by_the_lowest_three_branches_in_100_nm_grains": 38, "lattice_thermal_diffusivity_mm2_per_s": 1.3, "isochoric_heat_capacity_MJ_per_m3_K": 1.66, "heat_carriers": {"median_free_path_nm": 32, "median_speed_km_per_s": 2.5, "median_lifetime_ps": 13, "percent_of_heat_capacity_that_carries_half_the_heat": 0.61}, "frequency_below_which_heat_is_carried_cm-1": {"50%": 45, "90%": 97}, "percent_of_heat_by_frequency_cm-1": {"0 to 40": 43, "40 to 60": 28, "60 to 80": 14, "80 to 100": 5, "100 to 120": 3, "120 to 140": 2, "over 140": 5}, "percent_of_heat_by_branch": {"1": 16, "2": 16, "3": 16, "4": 9, "5": 11, "6": 3, "7 to 108": 28}, "modes_that_carry_the_most_heat": [{"branch": 3, "at": "q = (0, 0, 1/5)", "equivalent_wavevectors": 2, "frequency_cm-1": 31, "speed_km_per_s": 4.9, "lifetime_ps": 38, "percent_of_heat": 4.8}, {"branch": 3, "at": "q = (0, 1/11, 0)", "equivalent_wavevectors": 2, "frequency_cm-1": 34, "speed_km_per_s": 4.3, "lifetime_ps": 36, "percent_of_heat": 4.6}, {"branch": 5, "at": "q = (1/3, 1/11, 1/5)", "equivalent_wavevectors": 8, "frequency_cm-1": 56, "speed_km_per_s": 4.0, "lifetime_ps": 13, "percent_of_heat": 3.8}, {"branch": 5, "at": "q = (1/3, 1/11, 0)", "equivalent_wavevectors": 4, "frequency_cm-1": 47, "speed_km_per_s": 4.5, "lifetime_ps": 15, "percent_of_heat": 3.3}, {"branch": 4, "at": "q = (1/3, 0, 1/5)", "equivalent_wavevectors": 4, "frequency_cm-1": 40, "speed_km_per_s": 4.4, "lifetime_ps": 18, "percent_of_heat": 3.3}, {"branch": 1, "at": "q = (0, 1/11, 1/5)", "equivalent_wavevectors": 4, "frequency_cm-1": 26, "speed_km_per_s": 2.5, "lifetime_ps": 40, "percent_of_heat": 2.7}, {"branch": 3, "at": "q = (1/3, 0, 0)", "equivalent_wavevectors": 2, "frequency_cm-1": 24, "speed_km_per_s": 3.9, "lifetime_ps": 29, "percent_of_heat": 2.1}, {"branch": 1, "at": "q = (0, 1/11, 0)", "equivalent_wavevectors": 2, "frequency_cm-1": 24, "speed_km_per_s": 3.1, "lifetime_ps": 30, "percent_of_heat": 2.0}], "heat_capacity_weighted_anharmonic_linewidth_percent_of_frequency": 1.4, "cubic_forces_at_classical_thermal_displacements_percent_of_harmonic": 18, "four_phonon_percent_of_heat_carrying_phonons_scattering": 5, "tunnelling_percent_of_conductivity": 10}, "ground_state": {"method": "r²SCAN", "program": "dft", "energy_above_hull_meV_per_atom": 0, "magnetic_order": "none"}, "notes_on_the_results": {"notes": ["The conductivity would be 5% higher without four-phonon scattering, and 1% lower in the relaxation-time approximation.", "Our own correction for the longest sound waves, which phono3py's mesh samples poorly, gives 15% of the conductivity.", "Tunnelling isn't calculated again for the mean values without four-phonon scattering, with one isotope of each element and in grains, but is held at 0.21 W/(m K).", "By the fitted force constants, the lowest optical mode at Γ is 42 cm⁻¹, moving the atoms mostly along c, with 67% of its kinetic energy on Te (37% on Te2 and 18% on Te1) and 33% on Sc (11% on Sc4); and the lowest mode of the waves that double the cell, at q = (1/2, 0, 0), is 22 cm⁻¹, moving the atoms mostly along c, with 60% of its kinetic energy on Te (21% on Te2 and 20% on Te1) and 40% on Sc. Under 40 cm⁻¹ the fit can be off by tens of cm⁻¹, and can hide a weak instability.", "A separate calculation of its harmonic spectrum, by frozen waves, found no imaginary mode at its own wavevectors."]}, "run_times": {"this_property": ["Drawing of randomly displaced supercells: 2 s on 4 vCPUs (Intel Xeon).", "r²SCAN single point, 44 runs: from 2.4 min (144 atoms, 2×2×2 k-mesh) to 7.9 min (180 atoms, 12 k-points) on 16 vCPUs (AMD EPYC), summing to 3.2 h.", "phono3py and FourPhonon, phonon Boltzmann transport with three-phonon scattering and randomly sampled four-phonon processes, after a fit of force constants to given forces (36 atoms, 165 three-phonon q-points): 9.2 min on 16 vCPUs (AMD EPYC).", "Together these used 54 vCPU-hours."]}}